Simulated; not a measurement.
{"formula": "Th3Ga2", "space_group": "P4/mbm", "property": "optical response and colour of a metal", "method": {"name": "r²SCAN", "program": "dft", "known_error": "In our tests on 21 metals, its reflectance near 633 nm missed the measured one by 4 percentage points in the median, but by 19 to 28 in copper, TiN and AuAl₂, and in an earlier test by 38 in VN."}, "notes": ["The spectrum is that of independent particles, without local fields or spin–orbit coupling. The free electrons' damping isn't calculated, but taken as 0.1 eV. The transitions between bands are smeared by 0.1 eV, and their lifetimes, which would smooth peaks and dips, are left out."], "caution": "Some of these results are doubtful; see the notes after them.", "structure": {"cell": {"a": 7.97, "c": 4.284}, "sites": [["Th", "2a", 0, 0, 0], ["Th", "4h", 0.1773, 0.6773, 0.5], ["Ga", "4g", 0.3836, 0.8836, 0]], "relaxed_in": "r²SCAN", "starting_structure": "a measured one from the Crystallography Open Database"}, "values": {"unscreened_plasma_energy_of_free_electrons_eV": null, "reflectance_percent": null, "colour_CIELAB": null}, "ground_state": {"method": "r²SCAN", "program": "dft", "energy_above_hull_meV_per_atom": 29, "magnetic_order": "ferromagnetic", "kind_of_order_is_decided_in_this_method": false}, "notes_on_the_results": {"notes": ["The DFT code's run for the spectrum lost most of the crystal's weak moments, so these figures aren't those of its magnetic state. They aren't given as values.", "The free electrons' plasma energy is 3.15 eV (3.2 across c and 3.1 along c). The mean ε₁ first rises through zero at 4.64 eV, but with an ε₂ of 6.1 that is too damped to count as a plasmon. The lowest zero that is sharp, or has little loss, is the plasmon at 13.74 eV.", "The transitions between bands give a mean ε₂ of 89 at 0.5 eV, 52 at 1 eV, 23 at 2 eV, 12 at 3 eV and 6.6 at 5 eV. Up to 8 eV, it has a local peak of 9.1 at 5.5 eV. It is already over 1 at 0.3 eV, the lowest energy that is looked at, so no onset is given. A clear window, in which it stays under 1 just above the plasmon, is looked for only where the plasmon lies under 5 eV.", "At 633 nm (1.96 eV) the mean ε is −12 + 24i, so that −ε₁/ε₂ is 0.51, and a flat surface reflects 67%, as a mean over polarisations. By axis it reflects 69% across c and 64% along c, a contrast of 5 points.", "It reflects 63% at 450 nm, 65% at 550 nm and 68% at 650 nm. In daylight that is a lightness L* of 85, with a* = 0 (red is positive and green negative) and b* = 2 (yellow is positive and blue negative), for a chroma of 2.", "An opaque piece absorbs 32% of sunlight (AM1.5G), and a free film 10 nm thick, with its ε averaged over directions, would pass 19% of daylight.", "A sphere of it in water, far smaller than the wavelength, has a cross-section for absorption, in μm² for each μm³, of 14 from 400 to 700 nm and 3.4 from 700 to 1350 nm, as means over photon energy. Between 0.5 and 5 eV its most prominent peak is at 3.80 eV, where it is 74 and ε is −3.5 + 4.9i for the polarisation that absorbs most. The sphere's plasmon needs ε₁ near −3.5 and a small ε₂.", "From 800 to 2500 nm the transitions between bands give a mean ε₂ of 56. Within that range their ε₂ is 89 at 0.5 eV, 66 at 0.75 eV, 52 at 1 eV, 46 at 1.25 eV and 38 at 1.5 eV.", "From 4.33 eV to 4.92 eV, ε₁ is negative for one polarisation and positive for another, and that is the widest of several such stretches. But to count as hyperbolic it has to be larger in size than ε₂ in both, and no such range is 0.05 eV wide. Within that stretch it comes nearest at 4.68 eV, where ε is −0.76 + 6.4i across c and 1.8 + 5.7i along c.", "The remaining notes are on the crystal's structure and ground state.", "Learned potentials relaxed some other structures of this formula and put them higher, and DFT didn't calculate them, so one may still be lower.", "The magnetic order is undecided, since the lowest states are too close to rank with confidence. DFT often gives a metal weak moments that the real one lacks, so this one's may not be real."]}, "run_times": {"this_property": ["r²SCAN single point with independent-particle optics (10 atoms, 350 k-points, 147 empty bands, spin-polarised): 78 min on 16 vCPUs (AMD EPYC)."]}}